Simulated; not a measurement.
{"material": "amorphous La₀.₇Sc₀.₃O₁.₀₉N₀.₂₇ on 4H-SiC", "family": "amorphous insulators on GaN and silicon carbide", "design": {"channel": "4H-SiC", "host": "La", "guest": "Sc", "share": 0.3, "nitrogen": 0.2}, "what": "one periodic stack of amorphous La₀.₇Sc₀.₃O₁.₀₉N₀.₂₇ and 4H-SiC(0001), with two interfaces", "formula": "La27Sc12C120H24N13O51Si120", "method": "Quenched from the melt with the learned potential PET-MAD, and partly relaxed in r²SCAN with the channel's inner planes held. The barriers use this stack's line-up, HSE06 edges for the channel, and dielectric-dependent PBE0 edges for the vibrating glass. The channel is two mirrored halves, whose backs are capped with hydrogen and face each other across a gap.", "check_against_measurements": {"summary": "Barriers for holes were compared with 18 photoemission values from three groups, mostly of simple oxides on GaN. A change of insulator within one group's values was 0.63 eV off, against 1.03 eV for predicting no change, but among the metal oxides alone it was hardly better than predicting no change. Barriers for electrons failed the same check (1.6 eV off, no better than no change), and oxynitrides, the interface's own dipole and the other properties are unchecked.", "properties": {"barrier for holes": {"bar": "missed, with an error in a change of 0.63 eV, where 0.5 was allowed and predicting no change gives 1.03", "least_change_taken_as_resolved": "0.65 eV"}}, "failed": {"barrier for electrons": "an error in a change of 1.63 eV, against a bar of 0.50 and 1.60 for predicting no change"}}, "known_limit": "Against 12 measured cases on GaN and SiC, ten of this method's conduction edges were within about 0.8 eV, as often high as low. MgO's was about 3 eV too low, and that of an oxide of Al and Ti 1.5 eV too high. So a change in the barrier for electrons between insulators was no better than predicting none.", "caveats": ["By our own rule, a cell is partly crystallised if its cations' strongest Bragg peak is over half a perfect crystal's. Glassy ones have 0.15 to 0.4 of it, and some lie between.", "The hybrid's gaps of these glasses can miss those of real films by about 2 eV either way. Silica's is 9.9 eV against a measured 8.9 (Afanas'ev and Stesmans, 2000), and MgO's barriers on GaN are 2.3 eV for holes and 0.1 for electrons, against a measured 1.2 and 2.8 (Supardan and colleagues, 2019)."], "quench_ps": 13.8, "partly_crystallised": false, "strongest_bragg_peak_of_the_cations": 0.427, "barriers_ev": {"electrons": 1.176, "holes": -0.511}, "r2scan_gap_at_one_k_point_ev": 0.628, "largest_force_left_ev_angstrom": 0.148, "structure_from_learned_potential": {"lattice_angstrom": [[9.228, 5.328, 0.0], [-9.228, 5.328, 0.0], [0.0, 0.0, 47.723]], "sites_fractional": [["Si", 0.997, 0.4993, 0.5762], ["Si", 0.1693, 0.8336, 0.5752], ["Si", 0.9996, 0.9992, 0.5755], ["Si", 0.1714, 0.3392, 0.5751], ["Si", 0.3337, 0.6674, 0.5716], ["Si", 0.335, 0.1694, 0.5716], ["Si", 0.5042, 0.5059, 0.5739], ["Si", 0.6642, 0.8344, 0.5755], ["Si", 0.5005, 0.0043, 0.5744], ["Si", 0.6686, 0.3362, 0.5741], ["Si", 0.8361, 0.669, 0.5746], ["Si", 0.8343, 0.1685, 0.576], ["C", 0.1647, 0.6652, 0.5615], ["C", 0.3339, 0.0008, 0.5605], ["C", 0.1658, 0.1686, 0.5615], ["C", 0.3364, 0.5026, 0.5603], ["C", 0.4999, 0.8367, 0.561], ["C", 0.5022, 0.3368, 0.5608], ["C", 0.6701, 0.6715, 0.561], ["C", 0.833, 0.0011, 0.5622], ["C", 0.6682, 0.1688, 0.5612], ["C", 0.8342, 0.5018, 0.5609], ["C", 0.0029, 0.8349, 0.5613], ["C", 0.0012, 0.3347, 0.5621], ["Si", 0.1659, 0.666, 0.5216], ["Si", 0.3333, 0.0003, 0.5213], ["Si", 0.1662, 0.1667, 0.5217], ["Si", 0.3336, 0.5005, 0.5211], ["Si", 0.5, 0.8338, 0.5214], ["Si", 0.5004, 0.3338, 0.5213], ["Si", 0.6677, 0.6679, 0.5217], ["Si", 0.8333, 0.0002, 0.5222], ["Si", 0.6673, 0.1671, 0.5218], ["Si", 0.8337, 0.5003, 0.5217], ["Si", 0.0004, 0.8336, 0.5219], ["Si", 0.9998, 0.3334, 0.5223], ["C", 0.1667, 0.5, 0.5084], ["C", 0.3333, 0.8333, 0.5084], ["C", 0.1667, 1.0, 0.5084], ["C", 0.3333, 0.3333, 0.5084], ["C", 0.5, 0.6667, 0.5084], ["C", 0.5, 0.1667, 0.5084], ["C", 0.6667, 0.5, 0.5084], ["C", 0.8333, 0.8333, 0.5084], ["C", 0.6667, 1.0, 0.5084], ["C", 0.8333, 0.3333, 0.5084], ["C", 0.0, 0.6667, 0.5084], ["C", 0.0, 0.1667, 0.5084], ["Si", 0.1667, 0.5, 0.4687], ["Si", 0.3333, 0.8333, 0.4687], ["Si", 0.1667, 1.0, 0.4687], ["Si", 0.3333, 0.3333, 0.4687], ["Si", 0.5, 0.6667, 0.4687], ["Si", 0.5, 0.1667, 0.4687], ["Si", 0.6667, 0.5, 0.4687], ["Si", 0.8333, 0.8333, 0.4687], ["Si", 0.6667, 1.0, 0.4687], ["Si", 0.8333, 0.3333, 0.4687], ["Si", 0.0, 0.6667, 0.4687], ["Si", 0.0, 0.1667, 0.4687], ["C", 0.1667, 0.6667, 0.4555], ["C", 0.3333, 0.0, 0.4555], ["C", 0.1667, 0.1667, 0.4555], ["C", 0.3333, 0.5, 0.4555], ["C", 0.5, 0.8333, 0.4555], ["C", 0.5, 0.3333, 0.4555], ["C", 0.6667, 0.6667, 0.4555], ["C", 0.8333, 0.0, 0.4555], ["C", 0.6667, 0.1667, 0.4555], ["C", 0.8333, 0.5, 0.4555], ["C", 0.0, 0.8333, 0.4555], ["C", 0.0, 0.3333, 0.4555], ["Si", 0.1667, 0.6667, 0.4159], ["Si", 0.3333, 0.0, 0.4159], ["Si", 0.1667, 0.1667, 0.4159], ["Si", 0.3333, 0.5, 0.4159], ["Si", 0.5, 0.8333, 0.4159], ["Si", 0.5, 0.3333, 0.4159], ["Si", 0.6667, 0.6667, 0.4159], ["Si", 0.8333, 0.0, 0.4159], ["Si", 0.6667, 0.1667, 0.4159], ["Si", 0.8333, 0.5, 0.4159], ["Si", 0.0, 0.8333, 0.4159], ["Si", 0.0, 0.3333, 0.4159], ["C", 1.0, 0.5, 0.4029], ["C", 0.1667, 0.8333, 0.4029], ["C", 0.0, 0.0, 0.4029], ["C", 0.1667, 0.3333, 0.4029], ["C", 0.3333, 0.6667, 0.4029], ["C", 0.3333, 0.1667, 0.4029], ["C", 0.5, 0.5, 0.4029], ["C", 0.6667, 0.8333, 0.4029], ["C", 0.5, 1.0, 0.4029], ["C", 0.6667, 0.3333, 0.4029], ["C", 0.8333, 0.6667, 0.4029], ["C", 0.8333, 0.1667, 0.4029], ["Si", 1.0, 0.5, 0.3632], ["Si", 0.1667, 0.8333, 0.3632], ["Si", 0.0, 0.0, 0.3632], ["Si", 0.1667, 0.3333, 0.3632], ["Si", 0.3333, 0.6667, 0.3632], ["Si", 0.3333, 0.1667, 0.3632], ["Si", 0.5, 0.5, 0.3632], ["Si", 0.6667, 0.8333, 0.3632], ["Si", 0.5, 1.0, 0.3632], ["Si", 0.6667, 0.3333, 0.3632], ["Si", 0.8333, 0.6667, 0.3632], ["Si", 0.8333, 0.1667, 0.3632], ["C", 0.1667, 0.6667, 0.35], ["C", 0.3333, 0.0, 0.35], ["C", 0.1667, 0.1667, 0.35], ["C", 0.3333, 0.5, 0.35], ["C", 0.5, 0.8333, 0.35], ["C", 0.5, 0.3333, 0.35], ["C", 0.6667, 0.6667, 0.35], ["C", 0.8333, 0.0, 0.35], ["C", 0.6667, 0.1667, 0.35], ["C", 0.8333, 0.5, 0.35], ["C", 0.0, 0.8333, 0.35], ["C", 0.0, 0.3333, 0.35], ["H", 0.1667, 0.6667, 0.3276], ["H", 0.3333, 0.0, 0.3276], ["H", 0.1667, 0.1667, 0.3276], ["H", 0.3333, 0.5, 0.3276], ["H", 0.5, 0.8333, 0.3276], ["H", 0.5, 0.3333, 0.3276], ["H", 0.6667, 0.6667, 0.3276], ["H", 0.8333, 0.0, 0.3276], ["H", 0.6667, 0.1667, 0.3276], ["H", 0.8333, 0.5, 0.3276], ["H", 0.0, 0.8333, 0.3276], ["H", 0.0, 0.3333, 0.3276], ["Si", 0.0043, 0.5013, 0.9991], ["Si", 0.1655, 0.8353, 0.0018], ["Si", 0.0007, 0.0028, 0.9987], ["Si", 0.1666, 0.3338, 0.0014], ["Si", 0.3345, 0.6708, 0.0045], ["Si", 0.3335, 0.1707, 0.9984], ["Si", 0.5016, 0.5016, 0.9988], ["Si", 0.6643, 0.8336, 0.9987], ["Si", 0.4969, 0.0006, 0.9976], ["Si", 0.6661, 0.332, 0.9981], ["Si", 0.8336, 0.6658, 0.9975], ["Si", 0.8365, 0.1702, 0.9987], ["C", 0.1666, 0.6695, 0.0141], ["C", 0.3338, 0.0034, 0.0127], ["C", 0.1669, 0.167, 0.0133], ["C", 0.3349, 0.502, 0.0136], ["C", 0.5011, 0.838, 0.0133], ["C", 0.5002, 0.3347, 0.0126], ["C", 0.6669, 0.6676, 0.0124], ["C", 0.833, 1.0, 0.0125], ["C", 0.665, 0.1652, 0.0121], ["C", 0.8347, 0.4992, 0.0121], ["C", 0.9984, 0.8348, 0.0126], ["C", 0.0022, 0.3364, 0.0138], ["Si", 0.1663, 0.6671, 0.0535], ["Si", 0.3336, 0.0009, 0.0524], ["Si", 0.1664, 0.1662, 0.0526], ["Si", 0.334, 0.5004, 0.0532], ["Si", 0.5008, 0.8349, 0.0529], ["Si", 0.5003, 0.3337, 0.0521], ["Si", 0.6671, 0.6667, 0.052], ["Si", 0.8333, 0.9998, 0.052], ["Si", 0.6662, 0.1664, 0.0518], ["Si", 0.8332, 0.4994, 0.0518], ["Si", 0.9995, 0.8336, 0.0524], ["Si", 0.9997, 0.3336, 0.0528], ["C", 0.1667, 0.5, 0.0658], ["C", 0.3333, 0.8333, 0.0658], ["C", 0.1667, 1.0, 0.0658], ["C", 0.3333, 0.3333, 0.0658], ["C", 0.5, 0.6667, 0.0658], ["C", 0.5, 0.1667, 0.0658], ["C", 0.6667, 0.5, 0.0658], ["C", 0.8333, 0.8333, 0.0658], ["C", 0.6667, 1.0, 0.0658], ["C", 0.8333, 0.3333, 0.0658], ["C", 0.0, 0.6667, 0.0658], ["C", 0.0, 0.1667, 0.0658], ["Si", 0.1667, 0.5, 0.1055], ["Si", 0.3333, 0.8333, 0.1055], ["Si", 0.1667, 1.0, 0.1055], ["Si", 0.3333, 0.3333, 0.1055], ["Si", 0.5, 0.6667, 0.1055], ["Si", 0.5, 0.1667, 0.1055], ["Si", 0.6667, 0.5, 0.1055], ["Si", 0.8333, 0.8333, 0.1055], ["Si", 0.6667, 1.0, 0.1055], ["Si", 0.8333, 0.3333, 0.1055], ["Si", 0.0, 0.6667, 0.1055], ["Si", 0.0, 0.1667, 0.1055], ["C", 0.1667, 0.6667, 0.1187], ["C", 0.3333, 0.0, 0.1187], ["C", 0.1667, 0.1667, 0.1187], ["C", 0.3333, 0.5, 0.1187], ["C", 0.5, 0.8333, 0.1187], ["C", 0.5, 0.3333, 0.1187], ["C", 0.6667, 0.6667, 0.1187], ["C", 0.8333, 0.0, 0.1187], ["C", 0.6667, 0.1667, 0.1187], ["C", 0.8333, 0.5, 0.1187], ["C", 0.0, 0.8333, 0.1187], ["C", 0.0, 0.3333, 0.1187], ["Si", 0.1667, 0.6667, 0.1583], ["Si", 0.3333, 0.0, 0.1583], ["Si", 0.1667, 0.1667, 0.1583], ["Si", 0.3333, 0.5, 0.1583], ["Si", 0.5, 0.8333, 0.1583], ["Si", 0.5, 0.3333, 0.1583], ["Si", 0.6667, 0.6667, 0.1583], ["Si", 0.8333, 0.0, 0.1583], ["Si", 0.6667, 0.1667, 0.1583], ["Si", 0.8333, 0.5, 0.1583], ["Si", 0.0, 0.8333, 0.1583], ["Si", 0.0, 0.3333, 0.1583], ["C", 1.0, 0.5, 0.1714], ["C", 0.1667, 0.8333, 0.1714], ["C", 0.0, 0.0, 0.1714], ["C", 0.1667, 0.3333, 0.1714], ["C", 0.3333, 0.6667, 0.1714], ["C", 0.3333, 0.1667, 0.1714], ["C", 0.5, 0.5, 0.1714], ["C", 0.6667, 0.8333, 0.1714], ["C", 0.5, 1.0, 0.1714], ["C", 0.6667, 0.3333, 0.1714], ["C", 0.8333, 0.6667, 0.1714], ["C", 0.8333, 0.1667, 0.1714], ["Si", 1.0, 0.5, 0.211], ["Si", 0.1667, 0.8333, 0.211], ["Si", 0.0, 0.0, 0.211], ["Si", 0.1667, 0.3333, 0.211], ["Si", 0.3333, 0.6667, 0.211], ["Si", 0.3333, 0.1667, 0.211], ["Si", 0.5, 0.5, 0.211], ["Si", 0.6667, 0.8333, 0.211], ["Si", 0.5, 1.0, 0.211], ["Si", 0.6667, 0.3333, 0.211], ["Si", 0.8333, 0.6667, 0.211], ["Si", 0.8333, 0.1667, 0.211], ["C", 0.1667, 0.6667, 0.2243], ["C", 0.3333, 0.0, 0.2243], ["C", 0.1667, 0.1667, 0.2243], ["C", 0.3333, 0.5, 0.2243], ["C", 0.5, 0.8333, 0.2243], ["C", 0.5, 0.3333, 0.2243], ["C", 0.6667, 0.6667, 0.2243], ["C", 0.8333, 0.0, 0.2243], ["C", 0.6667, 0.1667, 0.2243], ["C", 0.8333, 0.5, 0.2243], ["C", 0.0, 0.8333, 0.2243], ["C", 0.0, 0.3333, 0.2243], ["H", 0.1667, 0.6667, 0.2467], ["H", 0.3333, 0.0, 0.2467], ["H", 0.1667, 0.1667, 0.2467], ["H", 0.3333, 0.5, 0.2467], ["H", 0.5, 0.8333, 0.2467], ["H", 0.5, 0.3333, 0.2467], ["H", 0.6667, 0.6667, 0.2467], ["H", 0.8333, 0.0, 0.2467], ["H", 0.6667, 0.1667, 0.2467], ["H", 0.8333, 0.5, 0.2467], ["H", 0.0, 0.8333, 0.2467], ["H", 0.0, 0.3333, 0.2467], ["Sc", 0.8102, 0.4951, 0.6353], ["O", 0.7015, 0.5651, 0.662], ["La", 0.5197, 0.1715, 0.6936], ["N", 0.0424, 0.9988, 0.8387], ["O", 0.4129, 0.4268, 0.705], ["O", 0.3588, 0.986, 0.8396], ["La", 0.9705, 0.7791, 0.8733], ["O", 0.8289, 0.136, 0.7976], ["O", 0.5087, 0.5107, 0.6072], ["O", 0.0084, 0.605, 0.8465], ["La", 0.2235, 0.7567, 0.8231], ["La", 0.2664, 0.1035, 0.809], ["O", 0.3022, 0.1245, 0.7191], ["N", 0.8547, 0.1827, 0.9641], ["La", 0.8119, 0.8397, 0.9334], ["La", 0.0919, 0.1047, 0.6983], ["O", 0.8387, 0.6658, 0.6086], ["O", 0.7112, 0.7203, 0.8499], ["N", 0.8135, 0.3428, 0.6625], ["Sc", 0.934, 0.5809, 0.9378], ["N", 0.0434, 0.6049, 0.7193], ["La", 0.889, 0.7718, 0.7551], ["O", 0.6578, 0.3264, 0.9643], ["La", 0.0393, 0.3531, 0.645], ["O", 0.8659, 0.0002, 0.6748], ["O", 0.5019, 0.01, 0.6084], ["La", 0.5062, 0.7005, 0.8705], ["O", 0.0073, 0.0104, 0.9642], ["Sc", 0.1415, 0.7439, 0.6854], ["N", 0.1496, 0.8142, 0.7773], ["La", 0.8659, 0.3446, 0.82], ["O", 0.7614, 0.4502, 0.7905], ["O", 0.468, 0.1493, 0.9058], ["O", 0.0627, 0.3339, 0.8464], ["N", 0.2066, 0.6086, 0.6639], ["O", 0.0524, 0.3265, 0.7078], ["N", 0.6821, 0.4168, 0.7216], ["Sc", 0.5423, 0.6909, 0.7634], ["O", 0.7151, 0.2459, 0.8576], ["O", 0.9842, 0.4963, 0.6101], ["La", 0.2683, 0.989, 0.9338], ["O", 0.0386, 0.5229, 0.9657], ["O", 0.1868, 0.8387, 0.6086], ["O", 0.089, 0.675, 0.908], ["O", 0.8111, 0.3914, 0.9163], ["O", 0.6712, 0.3382, 0.6084], ["La", 0.8169, 0.943, 0.8238], ["N", 0.736, 0.1806, 0.7298], ["O", 0.9251, 0.9848, 0.7359], ["N", 0.3503, 0.3186, 0.835], ["O", 0.8291, 0.1733, 0.6102], ["Sc", 0.52, 0.0857, 0.8687], ["Sc", 0.1278, 0.6239, 0.7589], ["La", 0.6859, 0.9411, 0.7035], ["La", 0.3499, 0.949, 0.747], ["O", 0.4632, 0.4896, 0.7757], ["O", 0.1788, 0.339, 0.9675], ["O", 0.4658, 0.5568, 0.9085], ["La", 0.9908, 0.4366, 0.8848], ["Sc", 0.6647, 0.1687, 0.634], ["Sc", 0.3774, 0.2973, 0.748], ["La", 0.2138, 0.034, 0.6347], ["Sc", 0.015, 0.1907, 0.9413], ["La", 0.9515, 0.2, 0.7559], ["Sc", 0.6279, 0.5521, 0.7027], ["Sc", 0.874, 0.3889, 0.7055], ["O", 0.368, 0.6563, 0.8298], ["O", 0.6477, 0.8303, 0.6092], ["O", 0.1891, 0.3546, 0.6085], ["O", 0.797, 0.6479, 0.906], ["La", 0.2778, 0.5557, 0.7073], ["O", 0.4798, 0.9909, 0.9636], ["N", 0.46, 0.187, 0.7688], ["O", 0.3307, 0.1695, 0.9645], ["O", 0.1882, 0.2296, 0.6575], ["O", 0.0667, 0.8779, 0.6696], ["O", 0.6656, 0.7169, 0.7289], ["O", 0.1343, 0.3659, 0.9116], ["La", 0.7999, 0.8141, 0.6431], ["O", 0.455, 0.2119, 0.6511], ["N", 0.8397, 0.6697, 0.9624], ["O", 0.5511, 0.7259, 0.6714], ["La", 0.31, 0.544, 0.9419], ["O", 0.5443, 0.924, 0.883], ["Sc", 0.6733, 0.3061, 0.7572], ["La", 0.5939, 0.4283, 0.9269], ["La", 0.6836, 0.1308, 0.931], ["O", 0.6461, 0.8289, 0.965], ["O", 0.5882, 0.0219, 0.6646], ["La", 0.1548, 0.1993, 0.8715], ["O", 0.1949, 0.2351, 0.7708], ["O", 0.4887, 0.5, 0.9648], ["O", 0.0007, 0.9924, 0.6094], ["O", 0.8665, 0.072, 0.9123], ["O", 0.3409, 0.8909, 0.6981], ["O", 0.0542, 0.442, 0.7821], ["N", 0.3554, 0.7054, 0.7521], ["La", 0.4277, 0.796, 0.6413], ["La", 0.6225, 0.5228, 0.8143], ["N", 0.7296, 0.7566, 0.7882], ["La", 0.2468, 0.426, 0.8075], ["La", 0.4216, 0.4146, 0.6483], ["O", 0.104, 0.9873, 0.9025]]}, "structure_after_r2scan": {"lattice_angstrom": [[9.228, 5.328, 0.0], [-9.228, 5.328, 0.0], [0.0, 0.0, 47.723]], "sites_fractional": [["Si", 0.9926, 0.4928, 0.5764], ["Si", 0.1649, 0.8276, 0.575], ["Si", 0.9935, 0.9918, 0.5758], ["Si", 0.1684, 0.3359, 0.5752], ["Si", 0.3308, 0.6643, 0.5663], ["Si", 0.3323, 0.1664, 0.5665], ["Si", 0.5039, 0.5066, 0.5749], ["Si", 0.6622, 0.8309, 0.5757], ["Si", 0.4993, 0.0011, 0.5749], ["Si", 0.667, 0.3317, 0.5749], ["Si", 0.8333, 0.6638, 0.5753], ["Si", 0.8307, 0.1639, 0.5764], ["C", 0.1615, 0.6607, 0.5612], ["C", 0.3317, 0.9981, 0.561], ["C", 0.1631, 0.1645, 0.5618], ["C", 0.3345, 0.4993, 0.5603], ["C", 0.4974, 0.8336, 0.5608], ["C", 0.5002, 0.335, 0.5615], ["C", 0.6688, 0.6687, 0.5611], ["C", 0.8302, 0.9977, 0.5622], ["C", 0.6655, 0.1653, 0.5613], ["C", 0.8312, 0.4975, 0.5611], ["C", 0.0002, 0.8302, 0.5614], ["C", 0.9991, 0.3306, 0.5621], ["Si", 0.1641, 0.6647, 0.5211], ["Si", 0.3329, 0.9995, 0.5209], ["Si", 0.1646, 0.1656, 0.5212], ["Si", 0.3335, 0.4998, 0.5207], ["Si", 0.5008, 0.8341, 0.5209], ["Si", 0.5013, 0.3345, 0.5211], ["Si", 0.6679, 0.6677, 0.522], ["Si", 0.8327, 0.999, 0.5225], ["Si", 0.6673, 0.1668, 0.5221], ["Si", 0.8331, 0.499, 0.522], ["Si", 0.9993, 0.8324, 0.5221], ["Si", 0.999, 0.3325, 0.5225], ["C", 0.1667, 0.5, 0.5084], ["C", 0.3333, 0.8333, 0.5084], ["C", 0.1667, 1.0, 0.5084], ["C", 0.3333, 0.3333, 0.5084], ["C", 0.5, 0.6667, 0.5084], ["C", 0.5, 0.1667, 0.5084], ["C", 0.6667, 0.5, 0.5084], ["C", 0.8333, 0.8333, 0.5084], ["C", 0.6667, 1.0, 0.5084], ["C", 0.8333, 0.3333, 0.5084], ["C", 0.0, 0.6667, 0.5084], ["C", 0.0, 0.1667, 0.5084], ["Si", 0.1667, 0.5, 0.4687], ["Si", 0.3333, 0.8333, 0.4687], ["Si", 0.1667, 1.0, 0.4687], ["Si", 0.3333, 0.3333, 0.4687], ["Si", 0.5, 0.6667, 0.4687], ["Si", 0.5, 0.1667, 0.4687], ["Si", 0.6667, 0.5, 0.4687], ["Si", 0.8333, 0.8333, 0.4687], ["Si", 0.6667, 1.0, 0.4687], ["Si", 0.8333, 0.3333, 0.4687], ["Si", 0.0, 0.6667, 0.4687], ["Si", 0.0, 0.1667, 0.4687], ["C", 0.1667, 0.6667, 0.4555], ["C", 0.3333, 0.0, 0.4555], ["C", 0.1667, 0.1667, 0.4555], ["C", 0.3333, 0.5, 0.4555], ["C", 0.5, 0.8333, 0.4555], ["C", 0.5, 0.3333, 0.4555], ["C", 0.6667, 0.6667, 0.4555], ["C", 0.8333, 0.0, 0.4555], ["C", 0.6667, 0.1667, 0.4555], ["C", 0.8333, 0.5, 0.4555], ["C", 0.0, 0.8333, 0.4555], ["C", 0.0, 0.3333, 0.4555], ["Si", 0.1667, 0.6667, 0.4159], ["Si", 0.3333, 0.0, 0.4159], ["Si", 0.1667, 0.1667, 0.4159], ["Si", 0.3333, 0.5, 0.4159], ["Si", 0.5, 0.8333, 0.4159], ["Si", 0.5, 0.3333, 0.4159], ["Si", 0.6667, 0.6667, 0.4159], ["Si", 0.8333, 0.0, 0.4159], ["Si", 0.6667, 0.1667, 0.4159], ["Si", 0.8333, 0.5, 0.4159], ["Si", 0.0, 0.8333, 0.4159], ["Si", 0.0, 0.3333, 0.4159], ["C", 1.0, 0.5, 0.4029], ["C", 0.1667, 0.8333, 0.4029], ["C", 0.0, 0.0, 0.4029], ["C", 0.1667, 0.3333, 0.4029], ["C", 0.3333, 0.6667, 0.4029], ["C", 0.3333, 0.1667, 0.4029], ["C", 0.5, 0.5, 0.4029], ["C", 0.6667, 0.8333, 0.4029], ["C", 0.5, 1.0, 0.4029], ["C", 0.6667, 0.3333, 0.4029], ["C", 0.8333, 0.6667, 0.4029], ["C", 0.8333, 0.1667, 0.4029], ["Si", 1.0, 0.5, 0.3632], ["Si", 0.1667, 0.8333, 0.3632], ["Si", 0.0, 0.0, 0.3632], ["Si", 0.1667, 0.3333, 0.3632], ["Si", 0.3333, 0.6667, 0.3632], ["Si", 0.3333, 0.1667, 0.3632], ["Si", 0.5, 0.5, 0.3632], ["Si", 0.6667, 0.8333, 0.3632], ["Si", 0.5, 1.0, 0.3632], ["Si", 0.6667, 0.3333, 0.3632], ["Si", 0.8333, 0.6667, 0.3632], ["Si", 0.8333, 0.1667, 0.3632], ["C", 0.1667, 0.6667, 0.35], ["C", 0.3333, 0.0, 0.35], ["C", 0.1667, 0.1667, 0.35], ["C", 0.3333, 0.5, 0.35], ["C", 0.5, 0.8333, 0.35], ["C", 0.5, 0.3333, 0.35], ["C", 0.6667, 0.6667, 0.35], ["C", 0.8333, 0.0, 0.35], ["C", 0.6667, 0.1667, 0.35], ["C", 0.8333, 0.5, 0.35], ["C", 0.0, 0.8333, 0.35], ["C", 0.0, 0.3333, 0.35], ["H", 0.1667, 0.6667, 0.3276], ["H", 0.3333, 0.0, 0.3276], ["H", 0.1667, 0.1667, 0.3276], ["H", 0.3333, 0.5, 0.3276], ["H", 0.5, 0.8333, 0.3276], ["H", 0.5, 0.3333, 0.3276], ["H", 0.6667, 0.6667, 0.3276], ["H", 0.8333, 0.0, 0.3276], ["H", 0.6667, 0.1667, 0.3276], ["H", 0.8333, 0.5, 0.3276], ["H", 0.0, 0.8333, 0.3276], ["H", 0.0, 0.3333, 0.3276], ["Si", 0.0008, 0.4953, 0.9999], ["Si", 0.163, 0.8343, 0.0075], ["Si", 0.001, 0.0025, 0.9995], ["Si", 0.1631, 0.3302, 1.0], ["Si", 0.3372, 0.6689, 0.0081], ["Si", 0.3347, 0.1726, 0.9981], ["Si", 0.5055, 0.5029, 0.9975], ["Si", 0.6689, 0.8346, 0.9986], ["Si", 0.4934, 0.9967, 0.9982], ["Si", 0.6686, 0.3378, 0.9985], ["Si", 0.845, 0.6677, 0.9979], ["Si", 0.8329, 0.1673, 0.9981], ["C", 0.1675, 0.6676, 0.0137], ["C", 0.3318, 0.0022, 0.0128], ["C", 0.1682, 0.1677, 0.013], ["C", 0.3343, 0.4999, 0.0123], ["C", 0.5022, 0.8361, 0.0134], ["C", 0.5006, 0.3354, 0.0124], ["C", 0.6715, 0.668, 0.0116], ["C", 0.8337, 0.0002, 0.0129], ["C", 0.6622, 0.1651, 0.0115], ["C", 0.8371, 0.4996, 0.0132], ["C", 0.9995, 0.8368, 0.0145], ["C", 0.0004, 0.3324, 0.0138], ["Si", 0.1659, 0.6661, 0.0543], ["Si", 0.3335, 0.0018, 0.0531], ["Si", 0.1664, 0.1667, 0.0523], ["Si", 0.3338, 0.4993, 0.0531], ["Si", 0.5019, 0.8347, 0.0533], ["Si", 0.5005, 0.3341, 0.0518], ["Si", 0.6683, 0.6663, 0.0514], ["Si", 0.8338, 0.0001, 0.052], ["Si", 0.6659, 0.1665, 0.0514], ["Si", 0.8328, 0.4987, 0.0522], ["Si", 0.9989, 0.8345, 0.0537], ["Si", 0.9985, 0.3317, 0.0525], ["C", 0.1667, 0.5, 0.0658], ["C", 0.3333, 0.8333, 0.0658], ["C", 0.1667, 1.0, 0.0658], ["C", 0.3333, 0.3333, 0.0658], ["C", 0.5, 0.6667, 0.0658], ["C", 0.5, 0.1667, 0.0658], ["C", 0.6667, 0.5, 0.0658], ["C", 0.8333, 0.8333, 0.0658], ["C", 0.6667, 1.0, 0.0658], ["C", 0.8333, 0.3333, 0.0658], ["C", 0.0, 0.6667, 0.0658], ["C", 0.0, 0.1667, 0.0658], ["Si", 0.1667, 0.5, 0.1055], ["Si", 0.3333, 0.8333, 0.1055], ["Si", 0.1667, 1.0, 0.1055], ["Si", 0.3333, 0.3333, 0.1055], ["Si", 0.5, 0.6667, 0.1055], ["Si", 0.5, 0.1667, 0.1055], ["Si", 0.6667, 0.5, 0.1055], ["Si", 0.8333, 0.8333, 0.1055], ["Si", 0.6667, 1.0, 0.1055], ["Si", 0.8333, 0.3333, 0.1055], ["Si", 0.0, 0.6667, 0.1055], ["Si", 0.0, 0.1667, 0.1055], ["C", 0.1667, 0.6667, 0.1187], ["C", 0.3333, 0.0, 0.1187], ["C", 0.1667, 0.1667, 0.1187], ["C", 0.3333, 0.5, 0.1187], ["C", 0.5, 0.8333, 0.1187], ["C", 0.5, 0.3333, 0.1187], ["C", 0.6667, 0.6667, 0.1187], ["C", 0.8333, 0.0, 0.1187], ["C", 0.6667, 0.1667, 0.1187], ["C", 0.8333, 0.5, 0.1187], ["C", 0.0, 0.8333, 0.1187], ["C", 0.0, 0.3333, 0.1187], ["Si", 0.1667, 0.6667, 0.1583], ["Si", 0.3333, 0.0, 0.1583], ["Si", 0.1667, 0.1667, 0.1583], ["Si", 0.3333, 0.5, 0.1583], ["Si", 0.5, 0.8333, 0.1583], ["Si", 0.5, 0.3333, 0.1583], ["Si", 0.6667, 0.6667, 0.1583], ["Si", 0.8333, 0.0, 0.1583], ["Si", 0.6667, 0.1667, 0.1583], ["Si", 0.8333, 0.5, 0.1583], ["Si", 0.0, 0.8333, 0.1583], ["Si", 0.0, 0.3333, 0.1583], ["C", 1.0, 0.5, 0.1714], ["C", 0.1667, 0.8333, 0.1714], ["C", 0.0, 0.0, 0.1714], ["C", 0.1667, 0.3333, 0.1714], ["C", 0.3333, 0.6667, 0.1714], ["C", 0.3333, 0.1667, 0.1714], ["C", 0.5, 0.5, 0.1714], ["C", 0.6667, 0.8333, 0.1714], ["C", 0.5, 1.0, 0.1714], ["C", 0.6667, 0.3333, 0.1714], ["C", 0.8333, 0.6667, 0.1714], ["C", 0.8333, 0.1667, 0.1714], ["Si", 1.0, 0.5, 0.211], ["Si", 0.1667, 0.8333, 0.211], ["Si", 0.0, 0.0, 0.211], ["Si", 0.1667, 0.3333, 0.211], ["Si", 0.3333, 0.6667, 0.211], ["Si", 0.3333, 0.1667, 0.211], ["Si", 0.5, 0.5, 0.211], ["Si", 0.6667, 0.8333, 0.211], ["Si", 0.5, 1.0, 0.211], ["Si", 0.6667, 0.3333, 0.211], ["Si", 0.8333, 0.6667, 0.211], ["Si", 0.8333, 0.1667, 0.211], ["C", 0.1667, 0.6667, 0.2243], ["C", 0.3333, 0.0, 0.2243], ["C", 0.1667, 0.1667, 0.2243], ["C", 0.3333, 0.5, 0.2243], ["C", 0.5, 0.8333, 0.2243], ["C", 0.5, 0.3333, 0.2243], ["C", 0.6667, 0.6667, 0.2243], ["C", 0.8333, 0.0, 0.2243], ["C", 0.6667, 0.1667, 0.2243], ["C", 0.8333, 0.5, 0.2243], ["C", 0.0, 0.8333, 0.2243], ["C", 0.0, 0.3333, 0.2243], ["H", 0.1667, 0.6667, 0.2467], ["H", 0.3333, 0.0, 0.2467], ["H", 0.1667, 0.1667, 0.2467], ["H", 0.3333, 0.5, 0.2467], ["H", 0.5, 0.8333, 0.2467], ["H", 0.5, 0.3333, 0.2467], ["H", 0.6667, 0.6667, 0.2467], ["H", 0.8333, 0.0, 0.2467], ["H", 0.6667, 0.1667, 0.2467], ["H", 0.8333, 0.5, 0.2467], ["H", 0.0, 0.8333, 0.2467], ["H", 0.0, 0.3333, 0.2467], ["Sc", 0.8075, 0.4836, 0.6364], ["O", 0.6882, 0.54, 0.6632], ["La", 0.4963, 0.1426, 0.6955], ["N", 0.0065, 0.9352, 0.8409], ["O", 0.3874, 0.4068, 0.6962], ["O", 0.3205, 0.9254, 0.8408], ["La", 0.9196, 0.7161, 0.8719], ["O", 0.793, 0.0881, 0.796], ["O", 0.5067, 0.5169, 0.608], ["O", 0.962, 0.5443, 0.8471], ["La", 0.1803, 0.6991, 0.8232], ["La", 0.2349, 0.051, 0.8097], ["O", 0.2782, 0.0886, 0.7201], ["N", 0.8395, 0.1711, 0.9634], ["La", 0.8018, 0.7958, 0.9347], ["La", 0.0729, 0.0814, 0.6993], ["O", 0.835, 0.6569, 0.6091], ["O", 0.6866, 0.6793, 0.8532], ["N", 0.805, 0.325, 0.662], ["Sc", 0.8774, 0.5101, 0.9393], ["N", 0.0083, 0.5649, 0.7198], ["La", 0.8625, 0.7343, 0.7572], ["O", 0.6771, 0.3595, 0.9648], ["La", 0.0295, 0.3309, 0.6446], ["O", 0.8463, 0.9682, 0.6757], ["O", 0.4939, 0.9984, 0.6085], ["La", 0.4806, 0.676, 0.8721], ["O", 0.0088, 0.0003, 0.9652], ["Sc", 0.1132, 0.7045, 0.6864], ["N", 0.1085, 0.7656, 0.7773], ["La", 0.8242, 0.2908, 0.8191], ["O", 0.733, 0.4133, 0.7905], ["O", 0.3965, 0.1109, 0.9047], ["O", 0.0104, 0.255, 0.8461], ["N", 0.1852, 0.5815, 0.6638], ["O", 0.0394, 0.2979, 0.7063], ["N", 0.5863, 0.3587, 0.7274], ["Sc", 0.507, 0.6486, 0.7657], ["O", 0.6658, 0.1864, 0.8564], ["O", 0.9805, 0.4874, 0.61], ["La", 0.2281, 0.9574, 0.9359], ["O", 0.0328, 0.5092, 0.9667], ["O", 0.1854, 0.8237, 0.6079], ["O", 0.05, 0.5717, 0.9111], ["O", 0.7509, 0.313, 0.9156], ["O", 0.6628, 0.3308, 0.609], ["La", 0.7905, 0.903, 0.8248], ["N", 0.7233, 0.1648, 0.7288], ["O", 0.8926, 0.9477, 0.7356], ["N", 0.3114, 0.2587, 0.8368], ["O", 0.8215, 0.1672, 0.6103], ["Sc", 0.4695, 0.0414, 0.87], ["Sc", 0.0923, 0.5778, 0.7594], ["La", 0.6693, 0.9143, 0.7053], ["La", 0.3159, 0.9026, 0.748], ["O", 0.4303, 0.4476, 0.7784], ["O", 0.1647, 0.327, 0.9661], ["O", 0.4171, 0.5183, 0.9074], ["La", 0.926, 0.3581, 0.8838], ["Sc", 0.6498, 0.1556, 0.6355], ["Sc", 0.3646, 0.2564, 0.7505], ["La", 0.1884, 0.9991, 0.637], ["Sc", 0.9906, 0.158, 0.942], ["La", 0.9337, 0.1651, 0.7575], ["Sc", 0.5984, 0.519, 0.7035], ["Sc", 0.8752, 0.348, 0.7046], ["O", 0.33, 0.6062, 0.8336], ["O", 0.6377, 0.8257, 0.609], ["O", 0.1922, 0.3504, 0.6083], ["O", 0.7595, 0.5802, 0.9115], ["La", 0.2759, 0.5429, 0.7065], ["O", 0.456, 0.968, 0.965], ["N", 0.4332, 0.1366, 0.7716], ["O", 0.3357, 0.1662, 0.9641], ["O", 0.1675, 0.1941, 0.6563], ["O", 0.0486, 0.8446, 0.6701], ["O", 0.6176, 0.6766, 0.7298], ["O", 0.0922, 0.3096, 0.9099], ["La", 0.7696, 0.7847, 0.6437], ["O", 0.4404, 0.1785, 0.6502], ["N", 0.8934, 0.6857, 0.9641], ["O", 0.5369, 0.7099, 0.671], ["La", 0.2314, 0.5143, 0.9342], ["O", 0.4966, 0.8901, 0.8898], ["Sc", 0.6451, 0.2673, 0.7579], ["La", 0.5287, 0.3711, 0.9267], ["La", 0.6514, 0.0651, 0.9308], ["O", 0.6546, 0.8377, 0.9651], ["O", 0.5774, 0.0052, 0.6658], ["La", 0.1219, 0.1427, 0.872], ["O", 0.1654, 0.1869, 0.7726], ["O", 0.496, 0.5024, 0.9639], ["O", 0.9937, 0.983, 0.6093], ["O", 0.8383, 0.025, 0.9142], ["O", 0.3207, 0.8434, 0.698], ["O", 0.0242, 0.3998, 0.7843], ["N", 0.3204, 0.6637, 0.7544], ["La", 0.4105, 0.7864, 0.6449], ["La", 0.5922, 0.4784, 0.8153], ["N", 0.6972, 0.7149, 0.7902], ["La", 0.213, 0.373, 0.81], ["La", 0.4046, 0.3812, 0.647], ["O", 0.0468, 0.9092, 0.9061]]}, "definitions": "The barrier for holes is the channel's valence edge less the insulator's, and that for electrons is the insulator's conduction edge less the channel's. By our own rule, the glass's valence edge passes over one filled level for every 20 anions, which in oxides usually puts it 0.2 to 0.7 eV under the highest, and with nitrogen can put it further. Its conduction edge passes over up to as many empty levels that are spread over fewer than ten atoms.", "run_times": ["r²SCAN and HSE06 on the channel's crystal (8 atoms): 8 s on 16 vCPUs (Intel Xeon).", "melt, quench and vibrations of the glass with PET-MAD, 6 runs (95 atoms): 594 to 1,835 s each on 4 vCPUs (AMD EPYC, Intel Xeon).", "r²SCAN relaxation of the glass in the DFT code, 6 runs (95 atoms): 384 to 1,148 s each on 16 vCPUs (Intel Xeon).", "levels of the glass in the DFT code, once with HSE06 and twice with dielectric-dependent PBE0, 6 runs (95 atoms): 436 to 797 s each on 16 vCPUs (Intel Xeon).", "melt and quench of the insulator on the channel with PET-MAD, 10 runs (271 atoms): 497 to 1,590 s each on 16 vCPUs (AMD EPYC, Intel Xeon).", "r²SCAN relaxation of the stack in the DFT code, 10 runs (367 atoms): 360 to 826 s each on 16 vCPUs (Intel Xeon)."]}